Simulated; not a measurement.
{"subject": "Segregation of Si in place of Al to the coincidence interface of Al-terminated θ-CuAl2(001) with N-terminated WC-type TaN(0001)", "series": ["Guests in place of Al at the coincidence interface of Al-terminated θ-CuAl2(001) with N-terminated WC-type TaN(0001), in which the guest changes", "Si in place of Al at the interfaces of CuAl2 (θ phase), in which the other material or the faces that meet changes"], "method": "Plane-wave PAW r²SCAN, at a cutoff of 510 eV, with no spin–orbit coupling, zero-point energy or entropy. The periodic cell has 210 sites and one guest for every 1.08 nm² of the interface, 8.5 Å from its images. Its size is fixed, and its second interface, whose atoms are held, is 13.8 Å away across the CuAl2. The learned potential PET-MAD proposed forms at the interface from 90 starts. r²SCAN relaxed 8 of those forms, mostly the likeliest to be lowest. The perfect crystal, in a cell of 96 sites, was searched likewise. Throughout, the perfect crystal included, the guest replaces one Al atom. It may prefer another sort of site, which isn't compared here. A guest beside a vacancy wasn't tried, and a large one may lie lower there. Nor was it tried on the sites of the TaN or inside that, where it may lie lower. Relaxations ran to 0.015 eV/Å, looser than the program's default, on 4 k-points with a Gaussian smearing of 0.25 eV. Each energy is a single point on 24 k-points, at a smearing of 0.15 eV, with a search for lower electronic states, extrapolated to no smearing. In those the program solves a few k-points and interpolates to the rest, which isn't its default, and the search's trials take a coarser mesh. The other cells' meshes are about as dense. The other methods are such single points on r²SCAN's lowest structures, scaled to their own volume of CuAl2: PBEsol (480 eV, lengths × 1.0011) and RPBE (480 eV, lengths × 1.0199). Neighbours are an element's atoms up to 1.25 times as far as its nearest. A Bader charge is left out where the program warned that the basins are ill-defined. A segregation energy is a form's energy less that of the guest's lowest form in the perfect crystal, so a negative one means that the interface binds it. Whether the guest would dissolve or precipitate isn't tested.", "known_errors": "In our tests on 6 cases at interfaces, twice the area moved the lowest segregation energy by 0.04 eV on average (8% of the mean size, and at most 0.11 eV), and the change in the work of separation by 0.07 eV on average (8% of the mean size, and at most 0.18 eV). Harder searches on other potentials found a form over 0.05 eV lower, in the bulk or at the interface, in none of 20 random cases, and on the faces in 4 of 20. None of those tests had a compound wire or SiO2. ", "lab_check": "Too few measurements could be compared to pass or fail our segregation energies at interfaces. Against the only one, a loosely measured enthalpy at Al's interface with Al₂O₃, r²SCAN bound the guest too weakly, by 57% of the measured size.", "clean_interface": {"method": "r²SCAN", "surface_cells_of_wire_and_partner": [3, 15], "angle_between_their_shortest_lattice_vectors_deg": 15.0, "wire_strain_percent": 0, "partner_principal_strains_percent": [0.1, -3.7], "wire_thickness_A": 13.8, "partner_thickness_A": 9.8, "wire_atoms_in_a_full_layer": 18, "wire_atoms_added_at_the_interface": 15, "wires_outer_layers": [{"atoms": 14, "spacing_from_the_partners_first_layer_A": 1.09}], "pairs_across_the_interface": {"Al-N": {"shortest_A": 1.87, "within_2.3_A": {"pairs_per_nm2": 38.9, "mean_A": 1.99}}, "Al-Ta": {"shortest_A": 2.94, "within_3.49_A": {"pairs_per_nm2": 38.9, "mean_A": 3.05}}, "Cu-N": {"shortest_A": 3.08}}, "work_of_separation_J_m2": 5.45, "parted_face": "The faces keep the interface's own arrangement or number of atoms, so they aren't both perfect.", "work_of_parting_one_layer_within_the_wire_J_m2": 2.54, "found_by": "learned potentials' searches over translations and the number of the wire's formula units, with the lowest forms relaxed in r²SCAN. The orientation and termination were chosen, and the interface was kept sharp.", "antisites": "The clean interface already has Cu on or near sites of the crystal's Al (2.6 to 3.2 Å from the plane) and Al on a site of the crystal's Cu (3.6 Å from the plane). Sites here are named by their atoms in the clean cell. So a guest or vacancy in such an atom's place is really on the other sublattice, and its binding includes that antisite's removal, while the other element in its place restores the crystal's order."}, "in_the_perfect_crystal": [{"form": "in place of Al", "r²SCAN": {"site_without_the_guest": {"neighbours": "4 Cu at a mean 2.56 Å and 11 Al at a mean 3.04 Å", "Voronoi_volume_A3": 15.6}, "guest_to_neighbours_A": {"Cu": [2.51, 2.51, 2.51, 2.52], "Al": [2.57, 2.82, 2.82, 3.11, 3.11, 3.11, 3.11]}, "guest_Voronoi_volume_A3": 15.1, "largest_move_of_the_host_A": 0.14, "guest_Bader_charge_e": -0.69}}], "at_the_interface": [{"form": "in place of Al, 2.7 Å from the plane", "such_places_per_nm2": 0.93, "r²SCAN": {"site_without_the_guest": {"neighbours": "5 Cu at a mean 2.51 Å, 6 Al at a mean 2.86 Å and 3 N at a mean 3.80 Å", "Voronoi_volume_A3": 14.1}, "guest_to_neighbours_A": {"Cu": [2.37, 2.4, 2.42, 2.45, 2.57], "Al": [2.4, 2.65, 2.72, 2.98]}, "guest_Voronoi_volume_A3": 13.4, "largest_move_of_the_host_A": 0.3, "guest_Bader_charge_e": -0.97, "segregation_energy_eV": -0.44}}, {"form": "in place of Al, 2.8 Å from the plane", "such_places_per_nm2": 0.93, "r²SCAN": {"site_without_the_guest": {"neighbours": "3 Cu at a mean 2.51 Å and 9 Al at a mean 2.85 Å", "Voronoi_volume_A3": 14.7}, "guest_to_neighbours_A": {"Cu": [2.34, 2.51, 2.52], "Al": [2.56, 2.68, 2.69, 2.86, 2.87, 2.93, 2.98, 2.99, 3.15]}, "guest_Voronoi_volume_A3": 14.3, "largest_move_of_the_host_A": 0.13, "segregation_energy_eV": -0.11}}, {"form": "in place of Al, 2.7 Å from the plane", "such_places_per_nm2": 0.93, "r²SCAN": {"site_without_the_guest": {"neighbours": "5 Cu at a mean 2.67 Å and 8 Al at a mean 2.88 Å", "Voronoi_volume_A3": 14.9}, "guest_to_neighbours_A": {"Cu": [2.46, 2.51, 2.53, 2.58], "Al": [2.57, 2.73, 2.79, 2.85, 2.89, 2.95, 3.1, 3.19]}, "guest_Voronoi_volume_A3": 14.6, "largest_move_of_the_host_A": 0.11, "guest_Bader_charge_e": -0.88, "segregation_energy_eV": -0.09}}, {"form": "in place of Al, 2.9 Å from the plane", "such_places_per_nm2": 0.93, "r²SCAN": {"site_without_the_guest": {"neighbours": "2 Cu at a mean 2.60 Å and 11 Al at a mean 2.98 Å", "Voronoi_volume_A3": 16.8}, "guest_to_neighbours_A": {"Cu": [2.53, 2.54], "Al": [2.62, 2.66, 2.72, 2.73, 2.79, 2.86, 2.91]}, "guest_Voronoi_volume_A3": 16.1, "largest_move_of_the_host_A": 0.24, "segregation_energy_eV": -0.07}}, {"form": "in place of Al, 2.9 Å from the plane", "such_places_per_nm2": 0.93, "r²SCAN": {"site_without_the_guest": {"neighbours": "3 Cu at a mean 2.58 Å and 10 Al at a mean 3.03 Å", "Voronoi_volume_A3": 16.5}, "guest_to_neighbours_A": {"Cu": [2.48, 2.51, 2.57], "Al": [2.6, 2.72, 2.75, 2.77, 2.85, 3.11, 3.16]}, "guest_Voronoi_volume_A3": 15.8, "largest_move_of_the_host_A": 0.25, "segregation_energy_eV": -0.01}}, {"form": "in place of Al, 2.8 Å from the plane (the roomiest site)", "such_places_per_nm2": 0.93, "r²SCAN": {"site_without_the_guest": {"neighbours": "7 Al at a mean 2.85 Å and 4 Cu at a mean 2.81 Å", "Voronoi_volume_A3": 17.9}, "guest_to_neighbours_A": {"Cu": [2.5, 2.51, 2.62], "Al": [2.53, 2.71, 2.85, 2.89, 2.94, 3.01]}, "guest_Voronoi_volume_A3": 17.3, "largest_move_of_the_host_A": 0.16, "guest_Bader_charge_e": -1.0, "segregation_energy_eV": 0.07}}, {"form": "in place of Al, 0.6 Å from the plane (the tightest site)", "such_places_per_nm2": 0.93, "r²SCAN": {"site_without_the_guest": {"neighbours": "3 N at a mean 1.99 Å and 3 Cu at a mean 2.50 Å", "Voronoi_volume_A3": 10.6}, "guest_to_neighbours_A": {"N": [1.91, 1.92, 1.98], "Cu": [2.36, 2.44, 2.51]}, "guest_Voronoi_volume_A3": 9.9, "largest_move_of_the_host_A": 0.08, "guest_Bader_charge_e": 1.67, "segregation_energy_eV": 0.98}}], "lowest_form": {"segregation_energy_eV": {"r²SCAN": -0.44, "PBEsol": -0.31, "RPBE": -0.32}, "agreement": "The methods agree on the sign. In r²SCAN, PBEsol and RPBE the interface binds the guest. They span 0.13 eV, or 30% of the largest."}, "cohesion": {"method": "The cell is parted between its two materials by 13 Å of vacuum, with a dipole correction, and relaxed. The change in the work of separation is the guest's energy on the faces less that in its lowest form at the interface (Rice and Wang's measure), so a positive one strengthens it and a negative one embrittles it. This is ideal brittle parting, with no plasticity, and it matters only as far as the guest gathers there. r²SCAN relaxed 8 of the potential's forms on the faces. The two materials stay joined at the cell's second interface.", "lab_check": "This sort missed its lab check, of the sign of a guest's effect on adhesion. With the guest in the lowest form that counted on either face, r²SCAN (in some cases r²SCAN+rVV10) had the right sign in 12 of 13 cases where it lowers a measured adhesion, and in 6 of 11 where it raises one (3 of 11 before we found values on oxides' faces unsound, and stopped counting them). With the guest kept on the wire's face those were 9 of 13 and 9 of 11. Most of the measurements are loose, and a bare face can be far more reactive than a real one.", "doubts": ["Some of these results are doubtful; see the notes after them."], "with_the_guest_on_the_face_of_the_wire": {"form": "in place of Al, 0.1 Å beyond the outermost plane of the face of CuAl2", "r²SCAN": {"site_without_the_guest": {"neighbours": "7 Al at a mean 2.81 Å and 2 Cu at a mean 3.69 Å"}, "guest_off_that_site_A": 0.74, "guest_to_neighbours_A": {"Al": [2.54, 2.56, 2.58, 2.59, 2.63]}, "largest_move_of_the_host_A": 1.27, "guest_Bader_charge_e": -2.05, "change_in_work_function_eV": 0.07}}, "with_the_guest_on_the_face_of_the_other_material": "No form there counted, so there's no value, though that parting may be the easier one.", "notes_on_the_results": {"doubts": ["A form that counts on the faces moves three or more of the host's atoms by over 0.6 Å in this narrow cell, so its energy may depend on the coverage. ", "The clean CuAl2 parts more easily within itself, so this isn't where the joint would break, and its own atoms may also gain by staying on the other face.", "So its faces are metastable, and the value of a guest that disturbs them is unsure by up to about 1.4 eV."]}}, "structure": {"about": "The lowest form at the interface, relaxed in r²SCAN, in Å, from the guest outwards. The interface is normal to z.", "cell": [[6.001, 6.001, 0.0], [-12.001, 6.001, 0.0], [1.585, -1.301, 23.64]], "atoms": "Si 0.00 0.00 0.00; Cu 1.36 -1.56 -1.15; Al -0.87 -0.26 2.22; Cu -1.55 1.41 -1.18; Cu 0.37 2.39 0.02; Cu 2.43 0.34 0.14; Cu -0.87 -2.36 -0.55; Al -0.71 -0.62 -2.48; Al -2.66 -0.59 -0.07; Al 1.30 1.71 2.07; Al 2.02 -1.08 2.11; N 0.78 0.19 3.18; Al 2.25 0.49 -2.39; Al 0.36 2.50 -2.48; Al -1.65 2.64 2.02; N -2.03 1.04 3.12; N -1.30 -1.75 3.25; Cu 2.78 2.91 0.06; Cu 3.30 -2.31 0.15; Al -2.78 -2.18 2.19; Cu 1.35 -1.52 -3.63; Cu -3.45 2.40 0.02; Cu -1.63 1.48 -3.60; Al -3.65 0.63 2.07; Al 1.18 -4.11 -0.16; N -0.04 3.00 3.14; Al 0.40 -3.52 -2.57; Al -2.70 -2.49 -2.41; Al -1.33 4.19 -0.19; Al -3.69 0.52 -2.38; N 1.61 -2.57 3.24; Al 4.05 0.94 2.04; Al 4.40 1.37 -0.96; N 2.79 2.19 3.19; Al 0.43 0.52 -4.76; Al 3.34 -2.59 -2.34; Ta 0.36 -1.41 4.62; N 3.58 -0.61 3.22; Ta -0.44 1.42 4.63; Al -2.66 3.45 -2.34; Al 2.69 -3.73 2.11; Cu -4.78 -1.55 -1.16; N -4.07 -1.00 3.14; Ta 2.36 0.60 4.66; Ta -2.46 -0.58 4.65; Al -5.33 0.59 -0.13; Al -2.58 -0.63 -4.68; Al -0.74 -2.49 -4.72; Cu 5.37 -0.45 0.17; Al 4.77 -1.82 2.11; N -2.85 3.82 3.14; Cu 4.35 1.42 -3.51; Al 2.34 2.38 -4.71; Al 3.42 -0.60 -4.62; Al 5.41 -0.71 -2.29; Ta 1.55 3.40 4.63; Ta -1.63 -3.40 4.62; Al -0.64 3.51 -4.79; Al -4.47 3.40 2.07; Ta 3.16 -2.20 4.67; N -4.84 1.80 3.17; Ta -3.24 2.21 4.62; Cu -4.68 -1.50 -3.63; N 0.75 0.20 6.08; Al -5.66 -1.40 2.00; Al 4.00 -4.78 -0.27; Al -2.48 5.45 2.01; Ta 1.13 -4.18 4.61; Cu -1.57 1.40 -5.98; Cu 1.39 -1.44 -6.03; Al 2.30 -5.44 -2.40; Ta -1.25 4.21 4.62; Al -3.75 2.37 -4.60; N 4.36 -3.41 3.20; Al 2.35 -3.55 -4.79; N -1.25 -1.79 6.07; N -2.04 1.02 6.07; N 5.53 1.35 3.23; Al -5.65 2.44 -2.27; Cu 5.90 -2.99 0.12; N 2.35 -5.39 3.14; N -0.05 3.01 6.06; N 1.55 -2.59 6.08; Al -6.47 1.43 2.11; Ta 5.16 -0.20 4.66; Ta -5.25 0.20 4.62; Al 6.70 0.27 2.11; N 2.76 2.21 6.08; N 3.55 -0.59 6.10; Al -6.70 -0.50 -2.44; N 6.38 -1.41 3.19; Cu -4.59 4.49 -3.46; N -4.06 -1.00 6.07; Al 5.32 -2.45 -4.58; Al -0.39 -0.25 -7.46; Al 2.23 0.64 -7.12; Al -5.72 0.43 -4.88; N -6.86 -0.19 3.15; Cu 4.37 1.29 -6.02; Ta -0.44 1.40 7.53; Ta 0.35 -1.39 7.55; Al -2.57 5.49 -4.73; N -2.85 3.81 6.06; Al 0.42 -3.55 -6.84; Cu -4.59 -1.67 -6.05; Al -2.44 -2.50 -6.94; Al -3.66 0.45 -6.86; Al 7.77 -1.15 -0.30; Ta 3.95 -4.99 4.64; Ta 2.36 0.61 7.56; Ta -2.44 -0.59 7.53; Al 0.25 2.64 -7.50; N -4.84 1.81 6.06; Al 6.41 0.47 -4.74; Al -2.46 3.59 -6.74; Ta 5.96 -3.00 4.65; Al 3.68 -2.04 -7.01; N 4.35 -3.40 6.08; N 5.55 1.41 6.08; Ta 1.56 3.40 7.53; Ta -1.65 -3.39 7.55; N 2.34 -5.39 6.07; Ta 3.15 -2.19 7.55; Ta -3.24 2.21 7.53; Cu -7.66 1.46 -3.53; Ta 1.15 -4.19 7.54; Ta -1.25 4.20 7.52; Cu 1.56 -1.61 -8.49; Cu -4.57 4.57 -5.95; Cu -1.86 1.69 -8.42; N 6.36 -1.39 6.08; Al -5.39 2.46 -6.74; N 0.76 0.19 8.99; Ta 5.16 -0.19 7.55; N -6.85 -0.19 6.06; Ta -5.25 0.20 7.51; Cu -0.82 -2.42 -8.82; N -2.06 1.02 8.95; N -1.25 -1.79 8.99; Ta 7.96 -0.99 4.63; Al -2.58 -0.72 -9.04; N -0.05 3.01 8.95; N 1.54 -2.59 8.99; Cu 4.11 1.41 -8.56; N 2.75 2.21 8.99; N 3.55 -0.58 8.99; Al 5.81 -0.37 -7.76; Ta 3.95 -5.00 7.53; N -4.05 -0.99 8.95; Cu -5.00 -1.12 -8.46; Cu -1.49 4.25 -8.85; Cu -7.67 1.62 -6.10; Cu 0.88 -4.33 -8.95; Ta 5.95 -2.99 7.52; Cu -0.32 -0.38 -10.04; N -2.85 3.81 8.96; Cu 3.26 -3.69 -8.92; Al 2.17 0.37 -9.99; Al -4.36 1.63 -9.11; Cu -4.15 4.11 -8.46; N -4.85 1.82 8.94; Ta -0.45 1.39 10.41; N 4.35 -3.40 8.95; Ta 0.35 -1.40 10.52; Al -6.85 0.54 -8.14; N 5.55 1.42 8.98; N 2.35 -5.39 8.96; Ta -2.48 -0.54 10.43; Ta 2.37 0.60 10.50; Cu -2.45 1.09 -10.66; Ta 7.96 -0.99 7.54; N 6.36 -1.39 8.96; Ta 1.52 3.42 10.45; Ta -1.64 -3.39 10.47; Al 1.23 -2.41 -10.79; Ta 3.16 -2.18 10.46; Al 2.81 2.97 -10.38; Ta -3.29 2.22 10.47; Al -0.47 3.05 -10.76; Al 8.45 0.42 -7.36; N -6.86 -0.19 8.94; Ta -1.21 4.20 10.43; Ta 1.15 -4.19 10.45; Cu -6.49 3.22 -8.79; Ta -5.27 0.22 10.36; Ta 5.14 -0.21 10.46; Al 4.37 -1.72 -10.68; Al -4.55 -0.68 -10.84; N 0.77 0.26 11.81; Al -3.30 3.87 -10.81; N -2.06 1.07 11.75; N -1.36 -1.77 11.77; Al 5.12 1.43 -10.79; N 1.61 -2.62 11.81; N 1.19 3.53 -11.62; Al 2.07 -5.29 -10.80; Ta 3.97 -4.99 10.42; Ta 5.94 -2.99 10.38; N 3.57 -0.58 11.80; N 0.78 -4.10 -11.78; N -4.12 -0.93 11.79; N -1.65 4.23 -11.81; N 4.77 -0.14 -11.79; N 4.00 2.66 -11.81; Al -6.85 1.53 -10.72; N -4.94 1.81 11.77; N 4.38 -3.39 11.81; Ta 7.97 -1.02 10.45; N -4.35 5.14 -11.79; N -6.83 -0.20 11.79"}, "run_times": ["relaxations with the learned potential PET-MAD, which propose the guest's sites, 3 runs (96 to 210 atoms): 100 to 1,576 s each on 16 vCPUs (AMD EPYC).", "r²SCAN relaxation, 2 runs (96 atoms): 94 to 146 s each on 8 vCPUs (AMD EPYC, Intel Xeon).", "r²SCAN single point, with a search for lower electronic states, in the DFT code, 2 runs (96 atoms): 359 to 673 s each on 8 vCPUs (AMD EPYC, Intel Xeon).", "PBEsol stresses of the perfect crystal, for its lattice, in the DFT code (6 atoms): 51 s on 16 vCPUs (AMD EPYC).", "PBEsol single point, with a search for lower electronic states, in the DFT code, 2 runs (96 atoms): 158 to 186 s each on 8 vCPUs (AMD EPYC, Intel Xeon).", "RPBE stresses of the perfect crystal, for its lattice, in the DFT code (6 atoms): 49 s on 16 vCPUs (AMD EPYC).", "RPBE single point, with a search for lower electronic states, in the DFT code, 2 runs (96 atoms): 235 to 246 s each on 8 vCPUs (AMD EPYC).", "r²SCAN relaxation, 16 runs (210 atoms): 14 to 39 s each on one H100.", "r²SCAN relaxation, 10 runs (210 atoms): 303 to 1,426 s each on 16 vCPUs (AMD EPYC, Intel Xeon, Intel Xeon 6975P-C).", "r²SCAN single point, with a search for lower electronic states, in the DFT code, 5 runs (210 atoms): 59 to 177 s each on one H100.", "r²SCAN single point, with a search for lower electronic states, in the DFT code, 7 runs (210 atoms): 1,132 to 3,320 s each on 16 vCPUs (AMD EPYC, Intel Xeon, Intel Xeon 6975P-C).", "PBEsol single point, with a search for lower electronic states, in the DFT code (210 atoms): 626 s on 16 vCPUs (AMD EPYC).", "PBEsol single point, with a search for lower electronic states, in the DFT code, 4 runs (210 atoms): 38 to 69 s each on one H100.", "RPBE single point, with a search for lower electronic states, in the DFT code (210 atoms): 831 s on 16 vCPUs (AMD EPYC).", "RPBE single point, with a search for lower electronic states, in the DFT code, 4 runs (210 atoms): 44 to 84 s each on one H100."]}